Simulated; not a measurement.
{"formula": "Ba6N3ClF2", "space_group": "P-3m1", "property": "orbital make-up of the electronic states", "method": {"name": "r²SCAN+rVV10, with Löwdin's projections of the states", "program": "our DFT code", "known_error": "In our tests on 61 crystals, our DFT code and VASP agreed within 0.05 eV on a centre and 1 point on a share nine times in ten, but another choice of orbitals often changes a share by 10 to 60% of itself, and typically moves a centre by 0.1 eV, or by 0.3 for an early metal's d and 0.7 for a metal's p."}, "notes": ["Our DFT code projects the states on free atoms' orbitals, made orthogonal by Löwdin's method, and our own script averages over energy, so counts and shares are approximate.", "A shell's centre is the mean energy of the middle 80% of its filled states, over all its element's atoms, and its marks are the means around their 10% and 90% points. Its count includes its share of the bonds, so a formally empty shell has one too.", "What a shell has below the lowest energy that is counted, as in the 2s bands of N, O and F, is left out, so its count can be short.", "Energies are from the valence-band top, and states are counted down to −12 eV, or −17 for Ba 5p. A shell may have gaps between its marks, so its centre is a mean and needn't be a level. Weight in a distant band can pull a mark far out, and the centre too.", "The shares of the highest filled and the lowest empty state are means over any states that are degenerate with them. Those within 0.3 eV can differ, since a flatter band nearby can outweigh that state.", "The rest of the states lies in shells that aren't named, such as most elements' outer s, or in no orbital, as between the atoms. Most metals' empty p shells aren't projected on, so their neighbours' counts and shares take in part of that weight.", "The empty d shell of Ba is projected on for the shares, and not for the counts.", "The d shell of Ba is wide enough to take in part of the neighbours' states, so its weight in the filled states can be too high.", "These states are calculated without spin–orbit coupling, which would split Ba 5p.", "The remaining notes are on the crystal's structure and ground state.", "The gap in r²SCAN+rVV10 is typically 20 to 30% too narrow, by our tests."], "values": {"filled_shells": {"Ba 5p": {"electrons_per_atom": 5.9, "centre_eV": -12.5, "lower_mark_eV": -13.6, "upper_mark_eV": -11.4}, "N 2p": {"electrons_per_atom": 4.7, "centre_eV": -0.42, "lower_mark_eV": -0.8, "upper_mark_eV": -0.1}, "Cl 3p": {"electrons_per_atom": 5.7, "centre_eV": -4.6, "lower_mark_eV": -5.0, "upper_mark_eV": -4.1}, "F 2p": {"electrons_per_atom": 5.7, "centre_eV": -5.74, "lower_mark_eV": -5.8, "upper_mark_eV": -5.7}}, "shares_within_0.3_eV_of_the_valence_band_top_percent": {"N 2p": 71, "Ba 5d": 21, "the rest": 8}, "shares_within_0.3_eV_of_the_conduction_band_bottom_percent": {"Ba 5d": 97, "N 2p": 1, "the rest": 1}, "shares_of_the_highest_filled_state_percent": {"N 2p": 73, "Ba 5d": 16, "Cl 3p": 2, "F 2p": 1, "the rest": 8}, "shares_of_the_lowest_empty_state_percent": {"Ba 5d": 99, "the rest": 1}}, "structure": {"cell": {"a": 4.009, "c": 20.708}, "sites": [["Ba", "2c", 0, 0, 0.2424], ["Ba", "2d", "1/3", "2/3", 0.0721], ["Ba", "2d", "1/3", "2/3", 0.6135], ["N", "1a", 0, 0, 0], ["N", "2d", "1/3", "2/3", 0.3145], ["Cl", "1b", 0, 0, 0.5], ["F", "2d", "1/3", "2/3", 0.8427]], "relaxed_in": "r²SCAN+rVV10", "starting_structure": "a calculated one, made by putting other elements into a structure from the Materials Project or the Crystallography Open Database and relaxing it with the learned potential PET-OMat"}, "ground_state": {"method": "r²SCAN+rVV10", "program": "our DFT code", "energy_above_hull_meV_per_atom": 2, "magnetic_order": "none"}, "notes_on_the_results": {"notes": ["The highest energy at which Ba 5p holds most of the states is −12.02 eV, and the next band begins 1.50 eV above that."]}, "run_times": {"this_property": ["Our DFT code, r²SCAN+rVV10 single point with density of states, 2 runs (12 atoms, 147 k-points, 768-point k-mesh for the density of states): 21 to 27 s each on 16 vCPUs (Intel Xeon).", "Of these, the runs added for the analysis of the shells (methods run: r²SCAN+rVV10) used 5.6 vCPU-minutes.", "Of these, the runs added for the analysis of the band edges (methods run: r²SCAN+rVV10) used 7.2 vCPU-minutes.", "A calculation may also rest on runs that weren't added for it."]}}